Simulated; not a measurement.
{"formula": "Pb2Nb2O3(SeO3)4", "space_group": "C2/c", "property": "spin–orbit splittings at the band edges", "method": {"name": "r²SCAN with spin–orbit coupling", "program": "dft", "known_error": "In our tests on 11 semiconductors with no atom heavier than tellurium, r²SCAN's split-off energies were typically 5% under the measured ones (in Carrier and Wei, arXiv:cond-mat/0403409), while its gaps are usually too narrow, and its spin splittings have had only one test against measurement (Sakano et al., arXiv:1205.3005)."}, "notes": ["The bands, and so the gap, were made self-consistent with spin–orbit coupling, with no atom moved.", "The crystal has an inversion, which with time reversal keeps every level twofold, so no band's spins are split.", "Coordinates of k are in the reciprocal axes of the conventional cell.", "The remaining notes are on the crystal's structure and ground state.", "In a wide-gap oxide of Ti, V, Nb, Ta, Mo or W, the gap in r²SCAN is typically 0 to 15% below the measured edge of absorption, by our tests."], "values": {"r²SCAN_gap_without_the_coupling_eV": 3.05, "r²SCAN_gap_with_the_coupling_eV": 3.02, "valence_top_at": "near k = (0.44, 0.4, −0.13)", "conduction_bottom_at": "near k = (0.02, 0.19, 0)", "valence_spin_splitting_meV": 0, "valence_spin_splitting_coefficient_α_eV_Å": 0, "conduction_spin_splitting_meV": 0, "conduction_spin_splitting_coefficient_α_eV_Å": 0}, "measured": ["Measured on Pb2Nb2Se4O15 (monoclinic): band gap 3.15 eV."], "structure": {"cell": {"a": 26.686, "b": 7.062, "c": 7.706, "beta": 94.37}, "sites": [["Pb", "8f", 0.2033, 0.1111, 0.3125], ["Nb", "8f", 0.071, 0.492, 0.2385], ["Se", "8f", 0.0797, 0.0754, 0.5147], ["Se", "8f", 0.1888, 0.3911, 0.9384], ["O", "4e", 0, 0.4974, 0.25], ["O", "8f", 0.0747, 0.2286, 0.6891], ["O", "8f", 0.0754, 0.2236, 0.3363], ["O", "8f", 0.0753, 0.4259, 0.0149], ["O", "8f", 0.1407, 0.0221, 0.5307], ["O", "8f", 0.1485, 0.4957, 0.2866], ["O", "8f", 0.217, 0.2343, 0.813], ["O", "8f", 0.2339, 0.4373, 0.4515]], "relaxed_in": "r²SCAN", "starting_structure": "a measured one from the Crystallography Open Database"}, "ground_state": {"method": "r²SCAN", "program": "dft", "energy_above_hull_meV_per_atom": 0, "magnetic_order": "none"}, "notes_on_the_results": {"notes": ["Without the coupling, neither edge is a threefold level that lies clear of the other bands, so no split-off energy is given."]}, "run_times": {"this_property": ["r²SCAN+SOC single point with band energies (46 atoms, 15 k-points, with a search for the band edges over many further k-points): 57 s on 16 vCPUs (Intel Xeon)."]}}